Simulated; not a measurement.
{"formula": "Mn5Cr3O16", "space_group": "Cm", "property": "relaxed structure and formation energy", "method": {"name": "r²SCAN+U (U = 1.7 eV on Mn and 1 eV on Cr)", "program": "dft", "known_error": "On oxides and halides with a U in our tests, it missed measured formation enthalpies by 0.03 eV per atom and volumes by 1% on average. Its competing phases and elements may have used any of our builds. Put on one zero, their energies agreed within 0.13 meV per atom in nine of ten, but about one magnetic run in fifty ended in another state."}, "notes": ["A learned potential took the relaxation's first steps, and DFT finished it. No distortion of lower symmetry was looked for, except any that an order of spins or orbitals brings, so the crystal may be unstable against one.", "The hull is built from a list of measured and predicted phases of these elements, in the same method. Most of those were relaxed by a learned potential and then loosely by DFT, which in a few left the potential's cell as it was.", "The energies of the metals with a U, and of O₂, F₂ and Cl₂, each have a shift that is fitted to measured formation enthalpies.", "A label such as Mn1 counts that element's sites, in the structure's order.", "The formation energy is relative to Mn's fitted energy, Cr's fitted energy and O₂'s fitted energy.", "In our tests on oxides, the gap in r²SCAN with a U missed measured ones by 0.5 eV on average, and was about as often too wide as too narrow.", "r²SCAN+U can choose the wrong magnetic order, or give one to a crystal that really has none."], "caution": "Some of these results are doubtful; see the notes after them.", "values": {"formation_energy_eV_per_atom": -1.849, "energy_above_hull_meV_per_atom": 77, "band_gap_eV": 0.41, "gap_is_direct": false, "least_direct_gap_eV": 0.57, "density_g_per_cm3": 4.65, "volume_Å3_per_atom": 10.22, "magnetic_order": "ferromagnetic", "kind_of_order_is_decided_in_this_method": true, "net_moment_μB_per_formula_unit": 21.0, "dimensions_of_bonding": 3, "is_polar": true, "nearest_neighbours_Å": {"Cr–O": 1.82, "Mn–O": 1.87}, "neighbours": {"Mn1, Mn2, Mn3 and Mn4": "6 O at 1.87 to 1.95 Å [MnO₆ octahedron, angles 81 to 98°]", "Cr1 and Cr2": "6 O at 1.82 to 1.99 Å [CrO₆ octahedron, angles 77 to 104°]", "O1, O2, O5 and O7": "1 Mn at 1.87 to 1.95 Å and 2 Cr at 1.88 to 1.93 Å", "O3 and O8": "3 Mn at 1.88 to 1.93 Å", "O4, O6, O9 and O10": "2 Mn at 1.87 to 1.89 Å and 1 Cr at 1.94 to 1.99 Å", "O11 and O12": "1 Cr at 1.82 Å and 2 Mn at 1.94 to 1.95 Å"}, "shortest_distances_of_other_pairs_Å": {"Cr–Cr": 2.82, "Mn–Mn": 2.82, "Mn–Cr": 2.85}, "lowest_mixture_of_other_formulas": [{"formula": "MnO2", "space_group": "P4_2/mnm", "share_of_atoms": 0.625, "formation_energy_eV_per_atom": -1.836, "structure_is_from": "the Materials Project"}, {"formula": "CrO2", "space_group": "P4_2/mnm", "share_of_atoms": 0.375, "formation_energy_eV_per_atom": -2.077, "structure_is_from": "the Materials Project"}], "energy_above_that_mixture_meV_per_atom": 77}, "structure": {"cell": {"a": 9.899, "b": 5.695, "c": 8.702, "beta": 90.4}, "sites": [["Mn", "2a", 0, 0, 0], ["Mn", "2a", 0.1604, 0, 0.7328], ["Mn", "2a", 0.495, 0, 0.234], ["Mn", "4b", 0.4147, 0.2484, 0.5029], ["Cr", "2a", 0.6662, 0, 0.5142], ["Cr", "4b", 0.2488, 0.2523, 0.0115], ["O", "2a", 0.1584, 0, 0.1181], ["O", "2a", 0.3022, 0, 0.8763], ["O", "2a", 0.3499, 0, 0.3728], ["O", "2a", 0.4919, 0, 0.6159], ["O", "2a", 0.6554, 0, 0.1055], ["O", "2a", 0.8322, 0, 0.397], ["O", "2a", 0.8326, 0, 0.8969], ["O", "2a", 0.9952, 0, 0.6141], ["O", "4b", 0.0674, 0.2839, 0.3747], ["O", "4b", 0.0898, 0.2172, 0.8726], ["O", "4b", 0.2428, 0.2478, 0.6098], ["O", "4b", 0.4118, 0.2447, 0.1104]], "relaxed_in": "r²SCAN+U (U = 1.7 eV on Mn and 1 eV on Cr)", "before_relaxation": {"source": "a calculated one from the Materials Project", "space_group": "Cm", "cell": {"a": 10.085, "b": 5.809, "c": 8.885, "beta": 90.49}, "sites": [["Mn", "2a", 0, 0, 0], ["Mn", "2a", 0.1611, 0, 0.7307], ["Mn", "2a", 0.4957, 0, 0.2322], ["Mn", "4b", 0.415, 0.2486, 0.5028], ["Cr", "2a", 0.666, 0, 0.5131], ["Cr", "4b", 0.2487, 0.2516, 0.0103], ["O", "2a", 0.1592, 0, 0.1168], ["O", "2a", 0.3027, 0, 0.8761], ["O", "2a", 0.3506, 0, 0.3726], ["O", "2a", 0.4926, 0, 0.6147], ["O", "2a", 0.6566, 0, 0.1054], ["O", "2a", 0.8324, 0, 0.3976], ["O", "2a", 0.8327, 0, 0.8977], ["O", "2a", 0.995, 0, 0.6137], ["O", "4b", 0.0681, 0.2844, 0.3747], ["O", "4b", 0.0908, 0.2173, 0.8727], ["O", "4b", 0.2432, 0.248, 0.6089], ["O", "4b", 0.4119, 0.2453, 0.1092]]}}, "notes_on_the_results": {"notes": ["Through its 6 O, each Mn shares edges with 1 to 3 Mn and 1 to 4 Cr, and corners with 2 to 4 Mn (Mn–O–Mn 128 to 129°) and 0 to 4 Cr. Through its 6 O, Cr1 shares edges with 5 Mn, and corners with 2 Mn. Through its 6 O, Cr2 shares edges with 3 Mn and 2 Cr, and corners with 2 Mn.", "No other structure of this formula was found to lie lower.", "Occupations of the d shells' natural orbitals, out of 1 for each spin, with U = 1 eV on Cr and 1.7 eV on Mn: Mn1, majority 0.99 × 3, 0.52 × 2 and minority 0.33, 0.30, 0.14, 0.11, 0.10; Mn2, majority 0.99 × 3, 0.53, 0.52 and minority 0.31 × 2, 0.12, 0.10, 0.09; Mn3, majority 0.99 × 2, 0.98, 0.53, 0.52 and minority 0.31, 0.30, 0.12, 0.09 × 2; Mn4, majority 0.99 × 3, 0.51 × 2 and minority 0.33, 0.30, 0.13, 0.11, 0.10. Other sites are left out.", "The electrons with a U may settle in several states, and this is the lowest that a search found in this cell.", "The band gap is indirect, from the zone-boundary point k = (1, 0, 0) to the zone-boundary point k = (0, 0, 0.5). Both edges of the gap belong to the majority spin. The least direct gap within one spin lies at the zone-boundary point k = (1, 0, 0). Here k is in the reciprocal axes of the conventional cell."]}, "run_times": {"relaxation_and_ground_state": ["The learned potential PET-OMat, first guess at the structure, which DFT may not use (24 atoms): 22 s on 4 vCPUs (Intel Xeon).", "r²SCAN+U single point, 68 runs (spin-polarised): from 13 s (24 atoms, 75 k-points, light settings) to 69 s (48 atoms, 98 k-points) on 16 vCPUs (AMD EPYC), summing to 28 min.", "r²SCAN+U single point, 8 runs (24 atoms, light settings): from 22 s to 38 s (both of those: 24 k-points, spin-polarised) on 4 vCPUs (AMD EPYC), summing to 4.2 min.", "r²SCAN+U search for the lowest filling of the orbitals, 2 runs (24 atoms, 16 k-points, spin-polarised, light settings): 35 s to 2.0 min each on 4 vCPUs (AMD EPYC).", "r²SCAN+U relaxation, 2 runs (spin-polarised, 6 steps): 45 s (24 atoms, 75 k-points) and 62 s (48 atoms, 50 k-points) on 16 vCPUs (AMD EPYC).", "r²SCAN+U single point with band energies, 3 runs (24 atoms, 196 k-points, spin-polarised): from 42 s (bands at 10 k-points) to 85 s (bands at 146 k-points) on 16 vCPUs (AMD EPYC), summing to 2.9 min.", "Together these used 9.1 vCPU-hours."]}}